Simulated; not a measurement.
{"subject": "Diffusion of one In adatom on Ru(10-10)", "series": ["Adatoms on Ru(10-10), in which the adatom changes", "In adatoms on metals' hcp (10-10) faces, in which the substrate's metal changes"], "substrate": "The cell has Ru₆₄ and one adatom, in 10.76 × 8.49 Å at 90°, and is 23.3 Å high. It was cut from the hcp crystal (a = 2.691 Å in PBEsol, and r²SCAN+rVV10's c/a of 1.577), with close-packed rows along x, and its lowest 24 atoms are held. The clean slab was relaxed in each semilocal method, also from one random shake, which found nothing lower by over 0.02 eV. No other reconstruction was tried, whatever the real face does.", "method": {"PBEsol": "Plane-wave PAW in the DFT code, with a cutoff of 420 eV (the middle of a smooth one), 3 × 4 k-points shifted off Γ, Gaussian smearing of 0.15 eV extrapolated to zero, and a dipole correction. Sites and saddles were run without spin, unless a test of each found a lower magnetic state. Each site and saddle is converged to 0.03 eV/Å on DFT's own forces, and each saddle's DFT curvature along its path is negative or nearly zero, unless a doubt says otherwise. Forces had an SCF tolerance of 1e-6 eV an atom, which is looser than the default. Each energy had the default, and the program's search for lower electronic states. In a magnetic slab that search keeps the order of the slab's moments.", "r²SCAN+rVV10": "Converged in the same way at its own lattice constant (+0.2%), with a cutoff of 450 eV. Its points began at PBEsol's, and it had no search of its own for other sites or paths.", "RPBE": "Converged in the same way at its own lattice constant (+1.6%), with a cutoff of 420 eV. Its points began at PBEsol's, and it had no search of its own for other sites or paths.", "search": "The learned potential PET-MAD-S v1.6.0 and then PET-OMAD-S v1.0.0, corrected to this case's 30 PBEsol points, proposed the structures. From 10 unlike places it found 1 site and traced 2 paths between sites, and 5 exchanges with one surface atom, of which DFT followed the lowest if it came within about 0.6 eV of the hops. Every energy here is DFT's, but which sites a saddle joins, and the stability of each point in other directions, rest on that corrected potential. An exchange that DFT didn't follow can still end far below the adatom's lowest site.", "left_out": "The energies have no zero-point or thermal part, and no spin–orbit coupling. The cell is neutral, and the surface has no defects but those named."}, "known_errors": ["Against 87 measured barriers on flat faces, mostly of metals, r²SCAN+rVV10's median error is 26% (0.08 eV), more often too high than too low, which misses our mark of 20%. Between cases that share an adatom or a substrate and differ by over 0.1 eV, it has the right order in 169 of 186 pairs, with a mean error of 47% of the mean difference. The measurements have errors too, and those of different laboratories sometimes differ severalfold. On the 67 that all three have, the median errors are 25% in r²SCAN+rVV10, 26% in PBEsol and 19% in RPBE.", "Against 26 measured adsorption energies of metal atoms, nearly all on metals, r²SCAN+rVV10's median error is 26% (0.53 eV; always guessing the measured median gives 15%), and it binds too strongly in 21. That misses our mark of 10%.", "A harder search from other starts, begun on another potential, was made for 24 random cases of this sort. It changed none of 31 barriers by over 0.03 eV, and 2 more had a value in only one of the searches. Rearranged structures are only met by chance, and it met one over 0.1 eV below the usual search's lowest in 1 of those cases. In one its lowest site was 1.6 eV (20%) higher.", "In 15 random cases on flat metals, two more layers with a finer k-mesh and more vacuum changed barriers by a mean of 0.01 eV (2% of their mean size) and at most 0.03 eV, and adsorption energies by a mean of 0.04 eV (1% or less of their mean size) and at most 0.14 eV. In 1 case the larger cell gave no barrier. In one more the two cells' lowest sites were unlike structures, 2.8 eV apart.", "In 11 random cases on flat metals, a wider cell changed barriers by a mean of 0.01 eV (3% of their mean size) and at most 0.07 eV, and adsorption energies by a mean of 0.04 eV (1% of their mean size) and at most 0.11 eV. In one more the two cells' lowest sites were unlike structures, 1.1 eV apart."], "meanings": "An adsorption energy is from the clean slab and the free atom, and is negative where the atom binds. A barrier for hopping is the highest saddle on the lowest route that was found from the adatom's lowest site to a copy of it, less that site's energy. A structure counts as rearranged, and not as a site, if an atom of the slab has left its place, or if the adatom lies over 2 Å below where it would touch the slab from above (by covalent radii).", "doubts": ["Some of these results are doubtful; see the notes after them."], "energies_eV": {"barrier for hopping, in the easiest direction": {"PBEsol": 0.164, "r²SCAN+rVV10": 0.204, "RPBE": 0.145}, "barrier for hopping, in any other direction": {"PBEsol": 0.822, "r²SCAN+rVV10": 0.841, "RPBE": 0.638}, "adsorption energy": {"PBEsol": -4.042, "r²SCAN+rVV10": -4.062, "RPBE": -3.121}}, "agreement_between_methods": ["The barrier for hopping spans 0.059 eV among these 3 methods, or 35% of their mean size.", "The adsorption energy spans 0.941 eV among these 3 methods, or 25% of their mean size.", "They agree on the sign of each energy that more than one of them gives."], "rates_per_second": {"about": "At 25, 100, 250 and 400 °C, for crossing one copy of that saddle from the site that its barrier counts from, by transition-state theory with no tunnelling or recrossing. Every method takes PBEsol's prefactors, which treat the adatom alone, on a held slab, as a quantum harmonic oscillator. The prefactors haven't been checked against measurements, and an error of 0.1 eV in a barrier changes a rate 49-fold at 25 °C and 5.6-fold at 400 °C.", "hopping, in the easiest direction": {"prefactor": "2.4e12, 2.4e12, 2.4e12, 2.4e12 (from vibrations of 1.3, 2.8 and 3.8 THz at the site, and 1.4 and 4.1 THz across the saddle)", "note": "The barrier is under 3 kT from 400 °C in PBEsol and RPBE. The motion is then no longer by separate hops, and the rate is only a scale.", "PBEsol": "4.1e9, 1.5e10, 6.3e10, 1.4e11", "r²SCAN+rVV10": "8.6e8, 4.2e9, 2.6e10, 7.2e10", "RPBE": "8.6e9, 2.7e10, 9.7e10, 2.0e11", "fastest_over_slowest": "9.9, 6.3, 3.7, 2.8"}, "hopping, in any other direction": {"prefactor": "2.0e12, 2.0e12, 2.0e12, 2.0e12 (from vibrations of 1.3, 2.8 and 3.8 THz at the site, and 1.9 and 3.7 THz across the saddle)", "PBEsol": "2.5e-2, 1.6e1, 2.4e4, 1.4e6", "r²SCAN+rVV10": "1.2e-2, 8.7e0, 1.6e4, 1.0e6", "RPBE": "3.3e1, 4.8e3, 1.4e6, 3.3e7", "fastest_over_slowest": "2.7e3, 5.5e2, 90, 33"}}, "routes_in_PBEsol": {"barrier for hopping, in the easiest direction": "The route runs along the close-packed rows. On the corrected potential the route has 1 move, of 2.7 Å, and advances by (2.7, 0.0) Å.", "barrier for hopping, in any other direction": "The route runs across the close-packed rows. On the corrected potential the route has 1 move, of 4.2 Å, and advances by (0.0, 4.2) Å."}, "sites_and_saddles_in_PBEsol": {"lowest site": {"place": "a long bridge, in the trough", "nearest_neighbours_A": "2 Ru at 2.76, 2 Ru at 2.82", "height_over_the_clean_slab's_outermost_atom_A": 1.78, "most_displaced_atom_of_the_slab": "Ru, by 0.04 Å", "adatom's_Bader_charge_e": 0.33, "adatom's_Hirshfeld_moment_muB": 0.0, "change_in_the_work_function_eV": -0.16, "atoms_around_the_adatom_A": "In 0.00 0.00 0.00; Ru 0.00 2.13 -1.75; Ru 0.00 -2.13 -1.75; Ru -1.37 0.00 -2.46; Ru 1.37 0.00 -2.46; Ru -2.70 2.12 -1.76; Ru 2.70 2.12 -1.76; Ru -2.70 -2.12 -1.76; Ru 2.70 -2.12 -1.76"}, "saddle of the hop in the easiest direction": {"energy_over_the_lowest_site_eV": 0.164, "place": "a hollow of the trough", "nearest_neighbours_A": "1 Ru at 2.61, 2 Ru at 3.04, 1 Ru at 3.09, 1 Ru at 3.10", "height_over_the_clean_slab's_outermost_atom_A": 1.81, "most_displaced_atom_of_the_slab": "Ru, by 0.14 Å", "adatom's_Bader_charge_e": 0.32, "adatom's_Hirshfeld_moment_muB": 0.0, "change_in_the_work_function_eV": -0.13, "adatom's_rough_share_of_the_motion_along_the_path": 0.98, "atoms_around_the_adatom_A": "In 0.00 0.00 0.00; Ru -0.07 0.00 -2.61; Ru 1.27 2.11 -1.78; Ru 1.27 -2.12 -1.78; Ru -1.39 2.11 -1.78; Ru -1.39 -2.12 -1.78; Ru 2.63 0.00 -2.46; Ru -2.75 0.00 -2.46"}, "saddle of the hop in another direction": {"energy_over_the_lowest_site_eV": 0.822, "place": "a short bridge, on a row", "nearest_neighbours_A": "2 Ru at 2.68", "height_over_the_clean_slab's_outermost_atom_A": 2.31, "most_displaced_atom_of_the_slab": "Ru, by 0.05 Å", "adatom's_Bader_charge_e": 0.39, "adatom's_Hirshfeld_moment_muB": 0.0, "change_in_the_work_function_eV": -0.45, "adatom's_rough_share_of_the_motion_along_the_path": 0.97, "atoms_around_the_adatom_A": "In 0.00 0.00 0.00; Ru -1.39 0.01 -2.29; Ru 1.39 0.01 -2.29; Ru 0.00 -2.11 -2.96; Ru 0.00 2.12 -2.96; Ru 0.00 0.01 -4.53; Ru -2.69 -2.12 -2.96; Ru 2.69 -2.12 -2.96; Ru -2.69 2.13 -2.96; Ru 2.69 2.13 -2.96"}}, "clean_surface": {"work_function_eV": {"PBEsol": 4.86, "r²SCAN+rVV10": 4.87, "RPBE": 4.57}, "top_layer's_d_band_centre_from_the_Fermi_level_eV": {"PBEsol": {"Ru": -1.56}}, "largest_Hirshfeld_moment_of_an_atom_muB": {"PBEsol": 0.0, "r²SCAN+rVV10": 0.99, "RPBE": 0.15}}, "free_atom": {"moment_muB": {"PBEsol": 1.0, "r²SCAN+rVV10": 1.0, "RPBE": 1.0}}, "notes_on_the_results": {"doubts": ["For the saddle of the hop in the easiest direction, the program warned in r²SCAN+rVV10 that a lower magnetic order may exist.", "For the clean slab, the program warned in RPBE that it couldn't confirm the electronic state as the lowest.", "The clean slab is magnetic in r²SCAN+rVV10 (up to 0.99 μB on an atom) and RPBE (up to 0.15 μB on an atom), but not in PBEsol. That magnetism may be an error of the functional, which its values then carry."]}, "run_times": ["r²SCAN+rVV10 relaxation of a bulk metal in the DFT code (2 atoms): 12 s on 8 vCPUs (AMD EPYC).", "r²SCAN+rVV10 relaxation of a clean slab (64 atoms): 2,455 s on 16 vCPUs (AMD EPYC).", "PBEsol relaxation of a bulk metal in the DFT code (2 atoms): 8 s on 8 vCPUs (AMD EPYC).", "PBEsol relaxation of a clean slab, 2 runs (64 atoms): 76 to 280 s each on 16 vCPUs (AMD EPYC).", "search for sites and paths on the learned potential PET-MAD-S v1.6.0 (65 atoms): 143 s on 8 vCPUs (Intel Xeon).", "PBEsol single points that steer the search in the DFT code, 2 runs (65 atoms): 10 to 21 s each on one H100.", "search for sites and paths on the learned potential PET-OMAD-S v1.0.0, corrected to the DFT points so far, 3 runs (65 atoms): 138 to 238 s each on 8 vCPUs (Intel Xeon).", "PBEsol points that settle a minimum, and its search for lower states, in the DFT code, 2 runs (65 atoms): 27 to 70 s each on one H100.", "PBEsol points that settle a saddle, and its search for lower states, in the DFT code, 2 runs (65 atoms): 37 to 61 s each on one H100.", "PBEsol single point of a clean slab, with the search for lower states, in the DFT code (64 atoms): 304 s on 16 vCPUs (AMD EPYC).", "PBEsol states of a free atom in the DFT code (1 atoms): 49 s on 8 vCPUs (AMD EPYC).", "PBEsol single points for the adatom's vibrations in the DFT code, 3 runs (65 atoms): 19 to 28 s each on one H100.", "r²SCAN+rVV10 single point of a clean slab, with the search for lower states, in the DFT code (64 atoms): 448 s on 16 vCPUs (AMD EPYC).", "r²SCAN+rVV10 states of a free atom in the DFT code (1 atoms): 169 s on 8 vCPUs (AMD EPYC).", "r²SCAN+rVV10 points that settle a saddle, and its search for lower states, in the DFT code, 2 runs (65 atoms): 51 to 79 s each on one H100.", "r²SCAN+rVV10 points that settle a minimum, and its search for lower states, in the DFT code (65 atoms): 45 s on one H100.", "RPBE relaxation of a bulk metal in the DFT code (2 atoms): 8 s on 8 vCPUs (AMD EPYC).", "RPBE relaxation of a clean slab, 2 runs (64 atoms): 275 to 700 s each on 16 vCPUs (AMD EPYC).", "RPBE single point of a clean slab, with the search for lower states, in the DFT code (64 atoms): 971 s on 16 vCPUs (AMD EPYC).", "RPBE states of a free atom in the DFT code (1 atoms): 86 s on 8 vCPUs (AMD EPYC).", "RPBE points that settle a saddle, and its search for lower states, in the DFT code, 2 runs (65 atoms): 49 to 65 s each on one H100.", "RPBE points that settle a minimum, and its search for lower states, in the DFT code (65 atoms): 41 s on one H100."]}